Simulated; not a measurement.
{"subject": "A step of wet etching: the Ga–O bond of Ga(OH)₂(H₂O)–OGa(OH)₂(H₂O), attacked in water by oxalic acid, with 3 further water molecules", "context": "The cluster is a free molecule that stands for one site of Ga₂O₃, with no lattice to hold it. A metal starts with at most four neighbours here, fewer than it has in many solids, and so may react far more easily than its film. Its levels include its uptake of water, which is taken to be fast, so they aren't like for like with a nonmetal's. It can take up only the case's own few waters, which it shares with any second metal, so it may still have too few. The etchant is met in oxalic acid. Clusters and etchants are crossed systematically, so this needn't be a workable etch, and one step's rate isn't a film's etch rate.", "cluster_smiles": "[OH][Ga]([OH])(<-[OH2])[O:2][Ga:1]([OH])([OH])<-[OH2]", "etchant_smiles": "[OH:3]C(=O)C(O)=O", "numbered_atoms": "1 is the centre, 2 leaves it, and 3 or an atom like it attacks. Protons on N, O, S and halogens are free to move, so the names are of the starting forms.", "total_charge": 0, "method": {"search": "A learned potential (OrbMol-v2), with a correction for the solvent that we fitted to DFT, searched at random for the complexes, intermediates and saddles, with protons passing directly or by way of the other molecules. It kept only paths on which the named etchant breaks the named bond, though a water may bind the centre too, and which leave the cluster's other bonds whole. So an attack by another of the molecules, on another bond or on a capping group may be faster. It also left out structures with a further bridge to a metal, which can be much lower. Most of that search ran on a quicker network that we taught to copy the potential, which then refined the lowest. A second search tried more of the waters on each metal, and other ways of sharing them and their protons, at the minima and saddles of the likelier paths, and a third did so again at those that then seemed to decide the barrier. DFT converged those that seemed clearly lower, and ωB97M-V chose among them. B3LYP-D4 binds each of a metal's ligands about 10 kJ/mol more weakly than ωB97M-V. That, and its liking for H₃O⁺, were then allowed for in choosing those forms, the paths and the side wells. All structures are closed shells, so no path by way of radicals, or of the solid's own electrons and holes, was searched.", "structures_and_vibrations": "B3LYP-D4 in PySCF, in a C-PCM continuum of water with SMD's radii (but at least 2 Å for metals), then converged the lowest candidates, followed each saddle downhill to both its ends by relaxations in short steps, and gave the vibrations, by differences of its forces. Its basis is def2-SVP on H to F, and def2-TZVP on heavier atoms without the main groups' f functions, with diffuse functions on N, chalcogens and halogens. Every structure, vibration and energy here is from DFT or beyond. ", "energies": "Final energies are single points by PySCF, in the def2-TZVPD basis with density fitting, in SMD's continuum of water at 25 °C, with SMD18's radii for Br and I and at least 2 Å for each metal. Elements past Kr have def2's scalar-relativistic core potentials, and there is no other relativity, no spin–orbit coupling and no counterpoise correction. The second continuum is C-PCM, with 1.2 times the van der Waals radii (1.32 Å for H, and at least 2.4 Å for metals) and no surface tensions. The values in a vacuum are on the same structures. There most ions with two or more negative charges don't bind their last electrons, which only the basis holds in. CCSD(T) is a composite estimate of its basis limit in a vacuum, with ωB97M-V's solvation energy added: Hartree–Fock in quadruple zeta, MP2's correlation extrapolated from triple and quadruple zeta (both by PySCF), and Psi4's DLPNO-CCSD(T) less its local MP2 in triple zeta, with its normal cut-offs, but for a tight one on pairs and looser ones on triples. The bases are jun-cc-pV(n+d)Z for H, B to F and Al to Cl, cc-pwCVnZ for the d block, and aug-cc-pwCVnZ less its highest diffuse shell for the heavier p block, with core potentials from Cu on. The d block's outer cores and the heavier p block's d shells are correlated, and other cores are frozen. On 14 small reactions of ours, the local approximation was 0.014 eV (0.6% of their mean size) from canonical CCSD(T) on average, and at most 0.04 eV (3%), and bound every complex a little too weakly.", "charges_and_bond_orders": "Charges, Wiberg's bond orders (both in intrinsic atomic orbitals) and frontier levels are ωB97M-V's in SMD. Atoms are numbered by their lines in that point's own structure, and angles are in degrees.", "free_energies": "A free energy adds to each method's energy the zero-point and thermal terms of a rigid rotor and harmonic oscillator, with Grimme's free-rotor entropy for soft modes, at 1 mol/L. Each state is the lowest arrangement that was found for it, with no symmetry number or entropy of conformers, so values are for one bond. Changes of conformer and of hydrogen bonds, the moves of protons away from an intermediate's centre or within the reactants' and products' complexes, and a metal's uptake of water are all taken to be fast.", "barriers_and_rates": "The barrier is the largest rise in free energy along the path, from the separate reactants, their complex, or any intermediate that is reached before that rise's top. B3LYP-D4, with estimated thermal terms, judges which minima off the path are so reached. But where such a minimum seemed deep enough to raise the barrier, and its way in lay within about 30 kJ/mol of that top, ωB97M-V at 25 °C settles it for all methods. Every method's barrier is along the path that is lowest by ωB97M-V, which needn't be its own lowest. Rates are Eyring's, with no tunnelling or recrossing. The continuum is that of pure water at 25 °C at every temperature, which is a rough stand-in for a hot or concentrated bath, and its own entropy is counted in the energy. Bringing molecules together costs a gas's entropy here, so a barrier from the separate reactants probably grows too fast with temperature, by roughly 15 kJ/mol in 100 K, and these rates give no reliable activation energy."}, "known_errors": "These calculations missed their check against measurements, in every method. On 31 measured rates of molecules in water, ωB97M-V's barriers are 13 kJ/mol (17%) off on average, which is over a hundredfold in rate. It orders 49 of 53 clearly different pairs of molecules' rates rightly, but its differences are about as far off as the measured ones are large. Against 19 etch rates of Si, Ge and their compounds, each taken as one site's barrier, it's 27 kJ/mol (30%) off, and orders only 16 of 21 clear pairs rightly, so it doesn't predict selectivities. Its 22 activation energies are 30 kJ/mol (51%) too low on average. No molecule tested an oxidation, fluoride's attack on Si, or any bond of Si or Ge but Si–O, and nothing tested HfO₂, ZrO₂, a low-k film or any III–V compound but AlN. For metals, ωB97M-V's barriers are 15 kJ/mol (29%) too low on average for eight exchanges on dissolved Al and Ga. Against nine etch rates of metals' oxides they are 44 (54%) too low, and order only 8 of 14 clear pairs rightly. In our own tests, three new searches in place of the one, with an earlier and less thorough way of following them up, moved 102 barriers by 4 kJ/mol (6%) on average, 13 of them by over 10, and by at most 26. Converging and vibrating the structures again in a triple-zeta basis on every atom moved 21 smaller cases' barriers by 1.2 kJ/mol (1.4%) on average, and by at most 4. The forces leave out the grid's response. Adding it, on a finer grid, moved 34 structures' free energies by 0.3 kJ/mol on average (0.4% of a typical barrier), and by at most 3.", "separate_reactants": {"about": "The zero of every level is the cluster alone at 1 mol/L, and the etchant together with its waters at 1 mol/L, each in the continuum. The cluster's form has OH(Ga) and OH(Ga)(Ga) in place of the named form's O(Ga)(Ga) and OH₂(Ga), since none was found that is clearly lower by ωB97M-V. Its metal has taken up no more water there, so the other levels include any that it then binds.", "cluster": {"centre": "Ga6", "centre's_charge": 1.41, "centre's_neighbours": [{"atoms": "Ga6–O5", "group": "OH(Ga), which leaves", "length_ang": 1.939, "bond_order": 0.45, "charge": -0.82, "hydrogen_bonds_accepted": 0}, {"atoms": "Ga6–O7", "group": "OH", "length_ang": 1.832, "bond_order": 0.71, "charge": -0.93, "hydrogen_bonds_accepted": 0, "angle_from_the_leaving_atom": 109}, {"atoms": "Ga6–O8", "group": "OH", "length_ang": 1.834, "bond_order": 0.71, "charge": -0.94, "hydrogen_bonds_accepted": 0, "angle_from_the_leaving_atom": 111}, {"atoms": "Ga6–O9", "group": "OH", "length_ang": 1.877, "bond_order": 0.58, "charge": -0.85, "hydrogen_bonds_accepted": 1, "angle_from_the_leaving_atom": 97}], "highest_filled_eV": -10.924, "lowest_empty_eV": 0.273}, "etchant_with_its_waters": {"molecules": "C₂H₂O₄ + 3 H₂O", "highest_filled_eV": -10.812, "imaginary_modes_counted_as_real_per_cm": ["71i"]}}, "mechanism": "binding first: the metal takes a new group, beside its waters or in place of one, and the bond breaks afterwards", "lowest_path_found": [{"point": "the reactants' complex", "molecules": "Ga₂H₁₆O₁₀²⁺ + C₂O₄²⁻", "free_energy_at_25_C_kJ_per_mol": {"ωB97M-V": -26.3, "PBE0-D3(BJ)": -13.4, "r²SCAN-D4": -38.1, "LC-ωPBE-D3(BJ)": -13.1, "ωB97M-V in C-PCM": -9.4}, "energy_without_thermal_terms_by_ωB97M-V_kJ_per_mol": -127.4, "centre": "Ga6", "centre's_charge": 1.34, "centre's_neighbours": [{"atoms": "Ga6–O5", "group": "OH(Ga), which leaves", "length_ang": 1.927, "bond_order": 0.47, "charge": -0.81, "hydrogen_bonds_accepted": 0}, {"atoms": "Ga6–O7", "group": "OH₂", "length_ang": 2.088, "bond_order": 0.35, "charge": -0.71, "hydrogen_bonds_accepted": 0, "angle_from_the_leaving_atom": 86}, {"atoms": "Ga6–O8", "group": "OH", "length_ang": 1.866, "bond_order": 0.61, "charge": -0.89, "hydrogen_bonds_accepted": 1, "angle_from_the_leaving_atom": 109}, {"atoms": "Ga6–O16", "group": "OH", "length_ang": 1.839, "bond_order": 0.72, "charge": -0.93, "hydrogen_bonds_accepted": 0, "angle_from_the_leaving_atom": 124}, {"atoms": "Ga6–O18", "group": "OH₂", "length_ang": 2.086, "bond_order": 0.34, "charge": -0.71, "hydrogen_bonds_accepted": 0, "angle_from_the_leaving_atom": 86}]}, {"point": "saddle 1", "what": "Between the two ends of its descents, Ga6–O12 forms.", "unstable_mode_per_cm": "54i", "that_mode_mostly_changes": ["Ga6–O12"], "free_energy_at_25_C_kJ_per_mol": {"ωB97M-V": -19.4, "PBE0-D3(BJ)": -5.7, "r²SCAN-D4": -30.0, "LC-ωPBE-D3(BJ)": -4.6, "ωB97M-V in C-PCM": -26.2}, "energy_without_thermal_terms_by_ωB97M-V_kJ_per_mol": -115.9, "centre": "Ga6", "centre's_charge": 1.3, "centre's_neighbours": [{"atoms": "Ga6–O5", "group": "OH(Ga), which leaves", "length_ang": 1.966, "bond_order": 0.44, "charge": -0.81, "hydrogen_bonds_accepted": 0}, {"atoms": "Ga6–O7", "group": "OH₂", "length_ang": 2.059, "bond_order": 0.36, "charge": -0.69, "hydrogen_bonds_accepted": 0, "angle_from_the_leaving_atom": 88}, {"atoms": "Ga6–O8", "group": "OH", "length_ang": 1.895, "bond_order": 0.57, "charge": -0.84, "hydrogen_bonds_accepted": 1, "angle_from_the_leaving_atom": 158}, {"atoms": "Ga6–O9", "group": "OH", "length_ang": 1.892, "bond_order": 0.58, "charge": -0.88, "hydrogen_bonds_accepted": 1, "angle_from_the_leaving_atom": 92}, {"atoms": "Ga6–O12", "group": "O(C)", "length_ang": 2.353, "bond_order": 0.21, "charge": -0.63, "hydrogen_bonds_accepted": 1, "angle_from_the_leaving_atom": 75}, {"atoms": "Ga6–O18", "group": "OH₂", "length_ang": 2.066, "bond_order": 0.35, "charge": -0.7, "hydrogen_bonds_accepted": 0, "angle_from_the_leaving_atom": 92}]}, {"point": "intermediate 1", "what": "an intermediate with the bond whole, and a new group other than water on the metal", "molecules": "Ga₂C₂H₁₂O₁₂ + 2 H₂O", "free_energy_at_25_C_kJ_per_mol": {"ωB97M-V": -45.5, "PBE0-D3(BJ)": -35.4, "r²SCAN-D4": -54.8, "LC-ωPBE-D3(BJ)": -34.8, "ωB97M-V in C-PCM": -65.0}, "energy_without_thermal_terms_by_ωB97M-V_kJ_per_mol": -135.8, "centre": "Ga6", "centre's_charge": 1.3, "centre's_neighbours": [{"atoms": "Ga6–O5", "group": "OH(Ga), which leaves", "length_ang": 1.965, "bond_order": 0.44, "charge": -0.83, "hydrogen_bonds_accepted": 0}, {"atoms": "Ga6–O3", "group": "OH", "length_ang": 1.886, "bond_order": 0.6, "charge": -0.9, "hydrogen_bonds_accepted": 1, "angle_from_the_leaving_atom": 95}, {"atoms": "Ga6–O8", "group": "OH₂", "length_ang": 2.067, "bond_order": 0.36, "charge": -0.7, "hydrogen_bonds_accepted": 0, "angle_from_the_leaving_atom": 91}, {"atoms": "Ga6–O14", "group": "O(C)", "length_ang": 2.024, "bond_order": 0.39, "charge": -0.58, "hydrogen_bonds_accepted": 0, "angle_from_the_leaving_atom": 84}, {"atoms": "Ga6–O16", "group": "OH₂", "length_ang": 2.045, "bond_order": 0.37, "charge": -0.7, "hydrogen_bonds_accepted": 0, "angle_from_the_leaving_atom": 92}, {"atoms": "Ga6–O18", "group": "OH₂", "length_ang": 2.062, "bond_order": 0.36, "charge": -0.7, "hydrogen_bonds_accepted": 0, "angle_from_the_leaving_atom": 173}]}, {"point": "held point 1", "what": "No lower saddle was found for this part, in which Ga6–O12 forms. In its place this is the structure relaxed with Ga6–O12 held apart, from which DFT falls to the bonded side when it's let go.", "force_left_on_that_bond_eV_per_ang": 0.11, "free_energy_at_25_C_kJ_per_mol": {"ωB97M-V": -35.7, "PBE0-D3(BJ)": -29.3, "r²SCAN-D4": -43.8, "LC-ωPBE-D3(BJ)": -26.4, "ωB97M-V in C-PCM": -37.3}, "energy_without_thermal_terms_by_ωB97M-V_kJ_per_mol": -124.1, "centre": "Ga6", "centre's_charge": 1.4, "centre's_neighbours": [{"atoms": "Ga6–O5", "group": "OH(Ga), which leaves", "length_ang": 1.89, "bond_order": 0.51, "charge": -0.81, "hydrogen_bonds_accepted": 0}, {"atoms": "Ga6–O7", "group": "OH", "length_ang": 1.846, "bond_order": 0.64, "charge": -0.87, "hydrogen_bonds_accepted": 1, "angle_from_the_leaving_atom": 104}, {"atoms": "Ga6–O8", "group": "OH", "length_ang": 1.834, "bond_order": 0.68, "charge": -0.88, "hydrogen_bonds_accepted": 1, "angle_from_the_leaving_atom": 111}, {"atoms": "Ga6–O12", "group": "O(C)", "length_ang": 3.476, "bond_order": 0, "charge": -0.68, "hydrogen_bonds_accepted": 1, "angle_from_the_leaving_atom": 67}, {"atoms": "Ga6–O14", "group": "O(C)", "length_ang": 1.888, "bond_order": 0.54, "charge": -0.64, "hydrogen_bonds_accepted": 0, "angle_from_the_leaving_atom": 109}]}, {"point": "intermediate 2", "what": "an intermediate with the bond whole, and a new group other than water on the metal", "molecules": "Ga₂C₂H₁₀O₁₁ + 3 H₂O", "free_energy_at_25_C_kJ_per_mol": {"ωB97M-V": -82.2, "PBE0-D3(BJ)": -71.7, "r²SCAN-D4": -85.7, "LC-ωPBE-D3(BJ)": -71.8, "ωB97M-V in C-PCM": -85.7}, "energy_without_thermal_terms_by_ωB97M-V_kJ_per_mol": -175.9, "centre": "Ga6", "centre's_charge": 1.31, "centre's_neighbours": [{"atoms": "Ga6–O5", "group": "OH(Ga), which leaves", "length_ang": 1.965, "bond_order": 0.44, "charge": -0.82, "hydrogen_bonds_accepted": 0}, {"atoms": "Ga6–O7", "group": "OH₂", "length_ang": 2.025, "bond_order": 0.39, "charge": -0.7, "hydrogen_bonds_accepted": 0, "angle_from_the_leaving_atom": 97}, {"atoms": "Ga6–O8", "group": "OH₂", "length_ang": 2.05, "bond_order": 0.38, "charge": -0.7, "hydrogen_bonds_accepted": 0, "angle_from_the_leaving_atom": 87}, {"atoms": "Ga6–O9", "group": "OH₂", "length_ang": 2.017, "bond_order": 0.4, "charge": -0.71, "hydrogen_bonds_accepted": 0, "angle_from_the_leaving_atom": 90}, {"atoms": "Ga6–O10", "group": "O(C)", "length_ang": 1.976, "bond_order": 0.43, "charge": -0.63, "hydrogen_bonds_accepted": 0, "angle_from_the_leaving_atom": 173}, {"atoms": "Ga6–O15", "group": "O(C)", "length_ang": 1.992, "bond_order": 0.41, "charge": -0.63, "hydrogen_bonds_accepted": 1, "angle_from_the_leaving_atom": 92}]}, {"point": "saddle 2", "what": "Between the two ends of its descents, Ga6–O5 breaks and H21 moves from O8 to O1.", "unstable_mode_per_cm": "70i", "that_mode_mostly_changes": ["O5–Ga6"], "free_energy_at_25_C_kJ_per_mol": {"ωB97M-V": -21.6, "PBE0-D3(BJ)": -20.0, "r²SCAN-D4": -31.2, "LC-ωPBE-D3(BJ)": -15.7, "ωB97M-V in C-PCM": -22.0}, "energy_without_thermal_terms_by_ωB97M-V_kJ_per_mol": -110.9, "centre": "Ga6", "centre's_charge": 1.35, "centre's_neighbours": [{"atoms": "Ga6–O5", "group": "OH(Ga), which leaves", "length_ang": 3.045, "bond_order": 0.07, "charge": -0.85, "hydrogen_bonds_accepted": 1}, {"atoms": "Ga6–O7", "group": "OH₂", "length_ang": 1.948, "bond_order": 0.47, "charge": -0.7, "hydrogen_bonds_accepted": 0, "angle_from_the_leaving_atom": 72}, {"atoms": "Ga6–O8", "group": "OH", "length_ang": 1.87, "bond_order": 0.61, "charge": -0.83, "hydrogen_bonds_accepted": 1, "angle_from_the_leaving_atom": 76}, {"atoms": "Ga6–O9", "group": "OH₂", "length_ang": 2.007, "bond_order": 0.42, "charge": -0.7, "hydrogen_bonds_accepted": 0, "angle_from_the_leaving_atom": 86}, {"atoms": "Ga6–O10", "group": "O(C)", "length_ang": 1.934, "bond_order": 0.47, "charge": -0.64, "hydrogen_bonds_accepted": 0, "angle_from_the_leaving_atom": 174}, {"atoms": "Ga6–O15", "group": "O(C)", "length_ang": 1.996, "bond_order": 0.4, "charge": -0.62, "hydrogen_bonds_accepted": 1, "angle_from_the_leaving_atom": 94}], "other_changing_bonds": [{"atoms": "O1–H21", "length_ang": 1.055, "bond_order": 0.6}, {"atoms": "O8–H21", "length_ang": 1.446, "bond_order": 0.23}]}, {"point": "the products' complex", "molecules": "GaC₂H₈O₈⁺ + GaH₄O₄⁻ + 2 H₂O", "free_energy_at_25_C_kJ_per_mol": {"ωB97M-V": -69.9, "PBE0-D3(BJ)": -64.9, "r²SCAN-D4": -79.3, "LC-ωPBE-D3(BJ)": -63.5, "ωB97M-V in C-PCM": -67.6}, "energy_without_thermal_terms_by_ωB97M-V_kJ_per_mol": -161.0, "centre": "Ga6", "centre's_charge": 1.33, "centre's_neighbours": [{"atoms": "Ga6–O5", "group": "OH(Ga), which leaves", "length_ang": 3.899, "bond_order": 0, "charge": -0.88, "hydrogen_bonds_accepted": 1}, {"atoms": "Ga6–O7", "group": "OH₂", "length_ang": 1.969, "bond_order": 0.43, "charge": -0.72, "hydrogen_bonds_accepted": 0}, {"atoms": "Ga6–O9", "group": "OH₂", "length_ang": 2.081, "bond_order": 0.35, "charge": -0.69, "hydrogen_bonds_accepted": 0}, {"atoms": "Ga6–O10", "group": "O(C)", "length_ang": 1.978, "bond_order": 0.43, "charge": -0.64, "hydrogen_bonds_accepted": 0}, {"atoms": "Ga6–O15", "group": "O(C)", "length_ang": 1.99, "bond_order": 0.42, "charge": -0.64, "hydrogen_bonds_accepted": 0}, {"atoms": "Ga6–O16", "group": "OH₂", "length_ang": 2.0, "bond_order": 0.41, "charge": -0.7, "hydrogen_bonds_accepted": 0}, {"atoms": "Ga6–O18", "group": "OH₂", "length_ang": 1.985, "bond_order": 0.42, "charge": -0.71, "hydrogen_bonds_accepted": 0}], "imaginary_modes_counted_as_real_per_cm": ["20i"]}], "barrier": {"at_25_C_kJ_per_mol": {"ωB97M-V": 60.6, "PBE0-D3(BJ)": 51.7, "r²SCAN-D4": 54.5, "LC-ωPBE-D3(BJ)": 56.1, "ωB97M-V in C-PCM": 63.7}, "range_over_the_methods_kJ_per_mol": 12.0, "that_range_as_percent_of_ωB97M-V's_barrier": 20, "by_ωB97M-V_it_runs": "from intermediate 2 to saddle 2", "its_parts_by_ωB97M-V_kJ_per_mol": {"energy_in_a_vacuum": 73.3, "the_continuum": -8.3, "zero_point_energy": -5.6, "thermal_enthalpy": -2.6, "minus_T_times_entropy": 3.8}, "the_same_rise_by_the_structures'_B3LYP-D4_kJ_per_mol": 54.3}, "rates": [{"celsius": 25, "barrier_by_ωB97M-V_kJ_per_mol": 60.6, "log10_of_the_rate_per_second_with_1_mol_per_L_of_etchant": {"ωB97M-V": 2.2, "PBE0-D3(BJ)": 3.7, "r²SCAN-D4": 3.2, "LC-ωPBE-D3(BJ)": 3.0, "ωB97M-V in C-PCM": 1.6}}, {"celsius": 80, "barrier_by_ωB97M-V_kJ_per_mol": 61.4, "log10_of_the_rate_per_second_with_1_mol_per_L_of_etchant": {"ωB97M-V": 3.8, "PBE0-D3(BJ)": 5.1, "r²SCAN-D4": 4.7, "LC-ωPBE-D3(BJ)": 4.5, "ωB97M-V in C-PCM": 3.3}}], "net_reaction": {"about": "That bond's reaction with the neutral reagent, between separate molecules in the continuum with no explicit water, each at 1 mol/L but for water, which is pure. The form of [OH][Ga]([OH])(<-[OH2])[O][Ga]([OH])([OH])<-[OH2] that is used has OH(Ga) and OH(Ga)(Ga) in place of the named form's O(Ga)(Ga) and OH₂(Ga), since none was found that is clearly lower by ωB97M-V. Against eight measured equilibria, ωB97M-V's net reactions are 28 kJ/mol (109%) too favourable for the four in which HF replaces a borate's OH, and 6 (47%) off on average for the rest.", "smiles": "O=C(O)C(=O)O + [OH][Ga]([OH])(<-[OH2])[O][Ga]([OH])([OH])<-[OH2] >> O=C(O)C(=O)[O][Ga]([OH])([OH])<-[OH2] + [OH][Ga]([OH])([OH])<-[OH2]", "free_energy_at_25_C_kJ_per_mol": {"ωB97M-V": 13.2, "PBE0-D3(BJ)": 15.8, "r²SCAN-D4": 17.1, "LC-ωPBE-D3(BJ)": 16.6, "CCSD(T)": 12.5, "ωB97M-V in C-PCM": 20.2}, "energy_without_thermal_terms_by_ωB97M-V_kJ_per_mol": 14.6}, "other_saddles_or_held_points": {"about": "These are the structures' own B3LYP-D4 energies, with no thermal terms, above the reactants' complex. None is on the paths above.", "list": [{"between": ["the products' complex", "an intermediate with the bond whole, and a new group other than water on the metal"], "is_a_saddle": true, "energy_kJ_per_mol": 10.3, "changing_bonds_ang": ["O–Ga 3.01"]}, {"between": ["intermediate 2", "an intermediate with the bond whole, and a new group other than water on the metal"], "is_a_saddle": true, "energy_kJ_per_mol": 10.4, "changing_bonds_ang": ["O–H 1.14", "O–H 1.30"]}]}, "starts_in_the_search": 6885, "series": ["M(OH)₂(H₂O)–OM(OH)₂(H₂O), in which what changes is the element M", "Ga(OH)₂(H₂O) bound to a metal through O, in which what changes is the group that leaves", "Ga(OH)₂(H₂O)–OGa(OH)₂(H₂O) with each etchant"], "structures_ang": {"the separate cluster": ["O 1.829 2.489 -0.461", "Ga 1.471 0.730 -0.141", "O 2.714 -0.422 0.533", "O 0.746 0.030 -1.801", "O -0.100 0.501 0.913", "Ga -1.628 -0.670 0.683", "O -3.132 0.210 1.251", "O -1.444 -2.190 1.691", "O -1.469 -0.899 -1.173", "H 2.620 2.787 0.013", "H 3.601 -0.238 0.189", "H -0.212 -0.399 -1.641", "H 0.670 0.684 -2.516", "H -3.333 0.975 0.692", "H -0.655 -2.691 1.438", "H -0.054 0.915 1.790", "H -1.624 -1.813 -1.457"], "the reactants' complex": ["O 1.026 -2.329 -1.268", "Ga 1.320 -0.601 -0.551", "O 2.558 -0.130 -2.153", "O 0.456 -1.011 1.193", "O -0.271 0.077 -1.499", "Ga -2.081 -0.396 -1.037", "O -1.538 -2.366 -1.464", "O -2.135 -0.864 0.768", "O 1.672 1.326 0.006", "O -0.527 2.235 1.058", "C -0.837 1.834 2.232", "O -1.990 1.547 2.607", "C 0.326 1.674 3.233", "O 1.021 0.618 3.122", "O 0.491 2.580 4.077", "O -3.483 -0.351 -2.226", "O 3.105 -1.122 0.378", "O -2.358 1.645 -0.710", "H 1.393 -3.022 -0.700", "H 2.539 0.800 -2.434", "H 0.683 -0.369 1.950", "H -0.552 -1.014 1.114", "H -0.518 -2.463 -1.409", "H -2.365 -0.100 1.326", "H 2.404 1.433 0.636", "H 0.855 1.740 0.444", "H -0.191 1.013 -1.736", "H 2.370 -0.659 -2.948", "H -1.792 -2.657 -2.354", "H -3.686 -1.228 -2.583", "H 3.908 -0.731 -0.005", "H 3.149 -0.949 1.335", "H -3.246 1.879 -0.397", "H -1.706 1.962 -0.003"], "saddle 1": ["O -0.821 -1.277 -2.671", "Ga -2.257 -0.681 -1.239", "O -3.416 -0.092 0.378", "O -2.185 1.110 -1.773", "O -0.888 -1.071 0.045", "Ga -0.037 0.257 1.218", "O 0.574 -1.290 2.432", "O 1.330 1.368 1.918", "O -1.658 0.581 2.137", "O 1.462 0.126 -2.389", "C 1.936 0.251 -1.246", "O 1.669 -0.463 -0.234", "C 2.977 1.388 -1.024", "O 3.045 1.914 0.169", "O 3.706 1.744 -1.939", "O -3.398 -1.964 -1.885", "O 3.132 -1.535 1.796", "O -0.271 1.760 -0.180", "H -1.040 1.623 -0.834", "H -2.802 0.215 1.142", "H 0.108 -2.125 2.257", "H -1.843 1.193 -2.676", "H 1.553 -1.479 2.318", "H 1.769 0.976 2.687", "H -3.961 -0.810 0.738", "H -1.725 1.493 2.456", "H -0.140 -1.531 -0.372", "H 2.326 1.609 0.884", "H -1.109 -1.218 -3.596", "H -4.245 -1.957 -1.416", "H 2.860 -1.051 0.982", "H 3.700 -0.918 2.284", "H -0.394 2.627 0.238", "H 0.044 -0.776 -2.604"], "intermediate 1": ["O -0.541 2.938 -2.520", "Ga -0.263 1.283 -1.771", "O -1.760 0.453 2.476", "O 1.534 0.818 -2.005", "O -0.444 1.291 0.107", "Ga -0.634 -0.340 1.188", "O 2.851 0.988 0.382", "O -2.196 -0.985 -0.002", "O -1.979 2.964 1.639", "O 2.042 -3.778 -2.017", "C 1.730 -2.637 -1.723", "O 2.053 -1.613 -2.464", "C 0.914 -2.375 -0.421", "O 0.507 -1.184 -0.255", "O 0.729 -3.342 0.334", "O 1.153 0.005 2.121", "O -1.421 -0.075 -2.317", "O -0.667 -2.149 2.176", "H -1.485 3.143 -2.598", "H -1.957 2.098 2.136", "H -2.026 -0.674 -0.954", "H 1.766 -0.663 -2.162", "H 3.640 0.430 0.299", "H -3.043 -0.596 0.270", "H -1.568 -2.495 2.287", "H -1.445 3.577 2.166", "H 1.960 1.297 -2.733", "H 1.833 0.395 1.480", "H 1.078 0.628 2.862", "H -2.087 0.244 -2.944", "H -1.548 0.174 3.378", "H 2.406 0.941 -0.503", "H -0.956 2.039 0.497", "H -0.176 -2.799 1.590"], "held point 1": ["O 0.905 1.637 3.317", "Ga 1.060 -1.086 0.423", "O 2.153 -2.589 0.671", "O -0.261 -2.090 -0.774", "O 0.020 0.562 0.048", "Ga -1.582 1.265 0.761", "O -2.352 -0.161 1.645", "O -1.237 2.600 1.970", "O 1.156 -0.837 -3.486", "O -0.916 0.832 -3.182", "C -1.840 0.459 -2.423", "O -2.094 -0.716 -2.049", "C -2.777 1.565 -1.898", "O -2.659 1.917 -0.647", "O -3.596 2.082 -2.652", "O -0.193 -1.546 1.979", "O 2.232 -0.503 -1.144", "O 2.212 0.081 1.659", "H 1.447 2.364 3.658", "H 1.809 -3.152 1.378", "H -0.916 -1.564 -1.325", "H 3.092 -0.952 -1.136", "H -2.990 -0.637 1.092", "H -1.040 3.449 1.544", "H 0.355 -0.243 -3.442", "H 0.137 2.070 2.854", "H 0.169 -2.724 -1.370", "H -1.099 -1.089 1.921", "H 0.180 -1.299 2.841", "H 1.840 -0.645 -2.071", "H 1.701 -0.485 -4.205", "H 2.817 -0.455 2.198", "H 0.549 1.201 -0.452", "H 1.717 0.690 2.296"], "intermediate 2": ["O -1.467 0.723 -2.352", "Ga 0.280 1.379 -2.273", "O 0.339 2.910 -1.225", "O 1.248 1.479 -3.819", "O 0.964 0.106 -1.010", "Ga 0.140 -0.240 0.739", "O -1.768 0.177 0.202", "O 0.407 1.753 1.139", "O -0.254 -2.137 0.182", "O -0.491 -0.501 2.594", "C 0.432 -0.787 3.446", "O 0.268 -0.945 4.652", "C 1.857 -0.941 2.817", "O 2.819 -1.237 3.518", "O 1.892 -0.741 1.542", "O -2.200 2.260 1.919", "O -1.482 -2.012 -2.175", "O 2.229 -3.174 0.107", "H 2.515 -2.353 0.552", "H 1.073 3.499 -1.458", "H 0.450 2.294 0.286", "H -1.496 -1.041 -2.367", "H -2.083 1.232 -2.900", "H -0.396 2.088 1.601", "H 0.597 -2.643 0.072", "H -0.712 -2.152 -0.713", "H 1.281 -0.715 -1.419", "H -2.118 0.928 0.740", "H -2.639 3.087 1.667", "H -2.551 2.037 2.796", "H -1.831 0.444 -0.764", "H -0.963 -2.408 -2.891", "H 2.667 -3.158 -0.759", "H 0.992 0.787 -4.447"], "saddle 2": ["O 2.936 -0.303 1.037", "Ga 1.418 -0.721 2.203", "O 1.960 -1.823 3.557", "O 0.770 0.934 2.712", "O 0.327 -1.565 0.964", "Ga 0.096 0.613 -1.150", "O -1.630 0.473 -0.259", "O 1.896 0.109 -1.195", "O -0.452 -0.849 -2.411", "O -0.221 2.057 -2.397", "C -0.049 3.243 -1.904", "O -0.204 4.290 -2.518", "C 0.395 3.262 -0.399", "O 0.583 4.329 0.175", "O 0.530 2.091 0.121", "O -1.866 0.651 2.304", "O -3.067 -1.262 -1.745", "O 0.739 -2.886 -1.301", "H 0.262 -3.730 -1.288", "H 2.359 -1.329 4.288", "H 2.563 -0.128 0.066", "H -3.850 -0.917 -2.204", "H 3.609 -1.001 0.976", "H 2.063 -0.670 -1.747", "H -0.022 -1.713 -2.103", "H -1.423 -1.029 -2.395", "H -0.599 -1.597 1.245", "H -1.726 0.547 0.753", "H -0.919 0.792 2.588", "H -2.343 1.452 2.569", "H -2.263 -0.199 -0.615", "H -3.300 -2.163 -1.470", "H 0.614 -2.487 -0.393", "H 0.811 1.530 1.937"], "the products' complex": ["O 1.473 -1.483 -2.455", "Ga 0.078 -2.585 -1.875", "O 0.210 -4.263 -2.618", "O 0.075 -2.598 0.012", "O -1.378 -1.536 -2.391", "Ga 0.031 1.251 -0.057", "O -1.597 0.257 -0.548", "O 0.780 0.212 3.396", "O -0.906 1.555 1.776", "O -0.730 2.954 -0.715", "C 0.010 3.990 -0.511", "O -0.265 5.139 -0.843", "C 1.354 3.680 0.231", "O 2.142 4.588 0.488", "O 1.520 2.437 0.521", "O 0.907 0.909 -1.822", "O -2.144 -1.640 1.235", "O 1.013 -0.287 0.723", "H 0.670 -1.212 0.476", "H -0.417 -4.882 -2.216", "H 0.462 -0.457 4.023", "H -1.351 -2.115 0.875", "H 2.339 -1.743 -2.105", "H 1.491 0.686 3.856", "H -1.066 2.490 1.982", "H 0.564 -3.346 0.387", "H -2.209 -2.034 -2.418", "H -1.510 -0.386 -1.337", "H 1.158 -0.063 -2.076", "H 0.425 1.286 -2.576", "H -1.898 -0.337 0.200", "H -1.906 -1.402 2.144", "H 1.061 -0.247 1.709", "H -0.384 1.180 2.531"]}, "run_times": ["search by a learned potential (OrbMol-v2) plus a model of solvation (34 atoms): 870 s on 32 vCPUs (AMD EPYC).", "convergence of saddles, with the descents to their ends, by B3LYP-D4 in C-PCM water, in PySCF, 10 runs (34 atoms): 949 to 3,712 s each on 16 vCPUs (AMD EPYC, Intel Xeon).", "relaxation of the lowest candidates by B3LYP-D4 in C-PCM water, in PySCF, 9 runs (34 atoms): 365 to 1,231 s each on 16 vCPUs (AMD EPYC).", "search by a learned potential (OrbMol-v2) plus a model of solvation, 8 runs (15 to 34 atoms): 89 to 2,839 s each on 16 vCPUs (AMD EPYC, Intel Xeon).", "vibrations by B3LYP-D4 in C-PCM water, in PySCF, 16 runs (34 atoms): 799 to 2,183 s each on 32 vCPUs (AMD EPYC, Intel Xeon).", "def2-TZVPD single points in PySCF, in four functionals in SMD water, and in ωB97M-V also in C-PCM and a vacuum, 17 runs (34 atoms): 691 to 1,234 s each on 16 vCPUs (AMD EPYC, Intel Xeon).", "relaxation of the lowest candidates by B3LYP-D4 in C-PCM water, in PySCF, 3 runs (15 to 17 atoms): 190 to 328 s each on 8 vCPUs (AMD EPYC, Intel Xeon).", "vibrations by B3LYP-D4 in C-PCM water, in PySCF, 5 runs (15 to 17 atoms): 163 to 353 s each on 16 vCPUs (AMD EPYC, Intel Xeon).", "def2-TZVPD single points in PySCF, in four functionals in SMD water, and in ωB97M-V also in C-PCM and a vacuum, 7 runs (8 to 17 atoms): 79 to 477 s each on 4 vCPUs (AMD EPYC, Intel Xeon).", "relaxation of the lowest candidates by B3LYP-D4 in C-PCM water, in PySCF, 5 runs (8 to 17 atoms): 131 to 302 s each on 4 vCPUs (AMD EPYC).", "search by a learned potential (OrbMol-v2) plus a model of solvation, 2 runs (8 to 10 atoms): 61 to 220 s each on 4 vCPUs (AMD EPYC).", "vibrations by B3LYP-D4 in C-PCM water, in PySCF, 2 runs (8 to 10 atoms): 72 to 166 s each on 4 vCPUs (AMD EPYC)."]}